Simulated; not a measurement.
{"property": "binding energies and charge levels of a defect pair", "host": "β-Ga₂O₃", "formula": "Ga2O3", "space_group": "C2/m", "defect": "Ca on a site of Ga next to a vacancy of Ga", "symbol": "Ca_Ga–v_Ga", "method": "The defects' values and the gaps are calculated by DFT, and not measured. The main ones are the hybrid HSE06's, with PBE0's and r²SCAN's beside them where those were obtained. The program is the DFT code (and for some runs version 0.2.0), a plane-wave PAW code, at 420 eV, with one mean-value k-point in each supercell. In every functional the cell is held at r²SCAN's lattice, and the host's sites and the distances between them are r²SCAN's. At each charge r²SCAN relaxed many starts in the small cell (sites, bonds made or broken, spins and random moves), and the best of those in the main cell. HSE06 then relaxed the best few at the charges that might be stable, with further starts where a carrier might settle on one atom. PBE0, whose gap is wider, relaxed HSE06's lowest states again. Charged cells have Kumagai and Oba's correction (Phys. Rev. B 89, 195205), by our own code, with the static permittivity. Band edges are the perfect crystal's in the same functional, a hybrid's from a coarse mesh plus r²SCAN's change to a fine one, and they aren't shifted to the measured gap. As a check of the size, r²SCAN's lowest structures were relaxed again in the large cell. There is no spin–orbit coupling, dispersion term or vibrational energy. Each run's spin is collinear and fixed. Open shells with no net spin were tried only on dangling bonds in a covalent crystal, or where some moments had turned over by themselves. Holes on separate anions were mostly tried only with parallel spins, so their net spin is undecided.", "known_error": "Against 60 measured levels of pairs, most of them in Si and none a deep one in an oxide, this method's HSE06 missed by 0.09 eV on average and by at most 0.42, so close levels or spins may be in the wrong order, and 14 of the 60 came out metastable or at or beyond a band's edge. Against 18 measured binding energies HSE06 missed by 0.21 eV on average and by at most 0.74, nearly always binding too strongly. Other functionals' values weren't checked against measurements. Levels in wide-gap oxides and nitrides are probably less sure, since they move with the share of exact exchange. The large cell moved about 95% of r²SCAN's levels and bindings by 0.09 eV or less, though it tends to move a layered host's further. Searching 61 defects again, with three times the random moves, found a lower state in HSE06 for 5 of them, by 0.2 to 0.5 eV, and at 7 of 183 stable charges.", "definitions": "The two parts are nearest neighbours of their kinds of site, and an interstitial lies beside its partner or on an atom beside it. A binding energy is the separate parts' energy less the pair's, so it's positive where they attract. At a fixed charge the parts share it in the cheapest way that their counted states allow, which may leave a hole (h⁺) or an electron (e⁻) to the crystal. At a given Fermi level each has its own stable charge, and electrons come and go at that level. A neutral defect is the lowest of its neutral state and its charged ones with their carriers given to the crystal, at the band's edge or self-trapped. Each charge has the lowest sites, shape and spin that were found for it, so a level may join states on unlike sites. Levels are thermodynamic. Stable charges, structures and unlabelled values are HSE06's. A level at or just beyond an edge is of a localised state, and may lie inside the real gap, above all where HSE06's is too narrow. Another functional's values are for the same charges, from its own valence band, and may lie outside its own gap. They're left out where no such state was obtained in it, or its lowest isn't counted. A state isn't counted if a carrier has over 30% of its weight spread on the far half of the atoms, so shallow, hydrogen-like levels are missing, and such a donor or acceptor shows as charged across the gap. Nor is one in which the host breaks down at an extreme charge, by joining its anions with more holes than the parts bring or by further atoms leaving their sites, though most that have a milder charge's shape do count, as do most pairs with v_O at +2. Such states weren't searched in full. A state's energy is its cell's less the perfect cell's, with its electrons exchanged at the valence band's top and no reservoir for its atoms. Its nearest atoms are in Å from its middle. An atom's moment is the spin in its share of the cell, which can be a neighbour's dangling bond's. A small v is a vacancy.", "notes_with_values_in_HSE06_unless_they_name_another_method": ["Some of these results are doubtful; see the notes after them."], "band_gap_eV": {"HSE06": 4.18, "PBE0": 4.9, "r2SCAN": 3.03}, "binding_energies": {"at_fixed_charge": [{"reaction": "Ca_Ga(+1) + v_Ga(+2) → Ca_Ga–v_Ga(+3)", "binding_eV": {"HSE06": 1.18, "PBE0": 1.2}}, {"reaction": "Ca_Ga(-1) + v_Ga(+1) → Ca_Ga–v_Ga(0)", "doubt": "Undecided, since in HSE06 it would move by +0.6 eV with the rearranged states that aren't counted.", "binding_eV": {"HSE06": 1.26, "PBE0": 1.26, "r2SCAN": 1.93, "r2SCAN_in_the_large_cell": 1.97}}, {"reaction": "Ca_Ga(-1) + v_Ga(0) → Ca_Ga–v_Ga(-1)", "binding_eV": {"HSE06": 1.28, "PBE0": 1.29, "r2SCAN": 1.19, "r2SCAN_in_the_large_cell": 1.2}}, {"reaction": "Ca_Ga(-1) + v_Ga(-2) → Ca_Ga–v_Ga(-3)", "binding_eV": {"HSE06": -0.19, "PBE0": -0.18, "r2SCAN": -0.13, "r2SCAN_in_the_large_cell": -0.18}}, {"reaction": "Ca_Ga(-1) + v_Ga(-3) → Ca_Ga–v_Ga(-4)", "binding_eV": {"HSE06": -0.6, "PBE0": -0.61, "r2SCAN": -0.59, "r2SCAN_in_the_large_cell": -0.54}}], "by_fermi_level_in_HSE06": [{"fermi_level": "the host's own trapped hole's", "reaction": "Ca_Ga(+1) + v_Ga(+2) → Ca_Ga–v_Ga(+3)", "doubt": "Undecided, since in HSE06 it would move by +1.0 eV with the rearranged states that aren't counted.", "binding_eV": {"HSE06": 1.18}}, {"fermi_level": "mid-gap", "reaction": "Ca_Ga(-1) + v_Ga(-2) → Ca_Ga–v_Ga(-1) + 2 e⁻", "binding_eV": {"HSE06": 0.55}}, {"fermi_level": "the conduction band's bottom", "reaction": "Ca_Ga(-1) + v_Ga(-3) → Ca_Ga–v_Ga(-4)", "binding_eV": {"HSE06": -0.6}}], "between_neutral_defects_in_HSE06": {"doubt": "Undecided, since in HSE06 it would move by +0.6 eV with the rearranged states that aren't counted.", "binding_eV": {"HSE06": 2.18}, "with_their_carriers_in_the_crystal": []}}, "stable_charges_in_HSE06": [3, 0, -1, -3, -4], "charge_transition_levels": [{"transition": "(+3/0)", "above_valence_band_eV": {"HSE06": 0.5, "PBE0": 0.88, "r2SCAN": -0.57, "r2SCAN_in_the_large_cell": -0.52}, "below_conduction_band_in_HSE06_eV": 3.69}, {"transition": "(0/-1)", "above_valence_band_eV": {"HSE06": 1.67, "PBE0": 2.06, "r2SCAN": 1.41, "r2SCAN_in_the_large_cell": 1.4}, "below_conduction_band_in_HSE06_eV": 2.52}, {"transition": "(-1/-3)", "above_valence_band_eV": {"HSE06": 2.46, "PBE0": 2.85, "r2SCAN": 1.53, "r2SCAN_in_the_large_cell": 1.55}, "below_conduction_band_in_HSE06_eV": 1.73}, {"transition": "(-3/-4)", "above_valence_band_eV": {"HSE06": 2.55, "PBE0": 2.94, "r2SCAN": 1.71, "r2SCAN_in_the_large_cell": 1.66}, "below_conduction_band_in_HSE06_eV": 1.64}], "levels_of_metastable_charges_between": [{"transition": "(+3/+2)", "above_valence_band_eV": {"HSE06": 0.53, "r2SCAN": -0.55}, "below_conduction_band_in_HSE06_eV": 3.65}, {"transition": "(+2/+1)", "above_valence_band_eV": {"HSE06": 0.59, "r2SCAN": -0.29}, "below_conduction_band_in_HSE06_eV": 3.6}, {"transition": "(+1/0)", "above_valence_band_eV": {"HSE06": 0.38, "r2SCAN": -0.88}, "below_conduction_band_in_HSE06_eV": 3.81}, {"transition": "(-1/-2)", "above_valence_band_eV": {"HSE06": 2.5, "PBE0": 2.89, "r2SCAN": 1.58, "r2SCAN_in_the_large_cell": 1.62}, "below_conduction_band_in_HSE06_eV": 1.68}, {"transition": "(-2/-3)", "above_valence_band_eV": {"HSE06": 2.42, "PBE0": 2.82, "r2SCAN": 1.49, "r2SCAN_in_the_large_cell": 1.49}, "below_conduction_band_in_HSE06_eV": 1.77}], "parts_alone": {"Ca_Ga": {"stable_charges_in_HSE06": [1, 0, -1], "charge_transition_levels": [{"transition": "(+1/0)", "above_valence_band_eV": {"HSE06": 0.45, "PBE0": 0.83, "r2SCAN": -0.67, "r2SCAN_in_the_large_cell": -0.66}, "below_conduction_band_in_HSE06_eV": 3.74}, {"transition": "(0/-1)", "above_valence_band_eV": {"HSE06": 0.77, "PBE0": 1.15, "r2SCAN": 0.2, "r2SCAN_in_the_large_cell": 0.21}, "below_conduction_band_in_HSE06_eV": 3.42}]}, "v_Ga": {"stable_charges_in_HSE06": [2, 1, -1, -2, -3], "charge_transition_levels": [{"transition": "(+2/+1)", "above_valence_band_eV": {"HSE06": 0.36, "PBE0": 0.74}, "below_conduction_band_in_HSE06_eV": 3.83}, {"transition": "(+1/-1)", "above_valence_band_eV": {"HSE06": 1.54, "PBE0": 1.92, "r2SCAN": 0.55, "r2SCAN_in_the_large_cell": 0.54}, "below_conduction_band_in_HSE06_eV": 2.64}, {"transition": "(-1/-2)", "above_valence_band_eV": {"HSE06": 2.06, "PBE0": 2.47, "r2SCAN": 1.3, "r2SCAN_in_the_large_cell": 1.28}, "below_conduction_band_in_HSE06_eV": 2.12}, {"transition": "(-2/-3)", "above_valence_band_eV": {"HSE06": 2.13, "PBE0": 2.52, "r2SCAN": 1.25, "r2SCAN_in_the_large_cell": 1.3}, "below_conduction_band_in_HSE06_eV": 2.05}], "levels_of_metastable_charges_between": [{"transition": "(+1/0)", "above_valence_band_eV": {"HSE06": 1.69, "PBE0": 2.08, "r2SCAN": 0.66, "r2SCAN_in_the_large_cell": 0.64}, "below_conduction_band_in_HSE06_eV": 2.49}, {"transition": "(0/-1)", "above_valence_band_eV": {"HSE06": 1.39, "PBE0": 1.76, "r2SCAN": 0.44, "r2SCAN_in_the_large_cell": 0.44}, "below_conduction_band_in_HSE06_eV": 2.8}]}}, "states": [{"method": "HSE06", "charge": 3, "stable_for_fermi_levels_eV": [0.0, 0.5], "net_spin_μB": 3, "structure": "One Ca lies between the sites, with 6 O at 2.16 to 2.34 Å. A 4-fold site of Ga is empty, 1.69 Å from the Ca. A 4-fold site of Ga is empty, 1.58 Å from the Ca. The two empty sites are 3.04 Å apart. Of the host's other atoms, these have drawn together: O–O from 2.81 to 1.46 Å and O–O from 2.81 to 1.44 Å. Of the host's other atoms, these have drawn apart: Ga–O from 1.94 to 2.55 Å. Its largest moments, in μB, are 0.92 on O, 0.91 on O and 0.89 on O.", "energy_eV": {"HSE06": 5756.279}, "of_which_Kumagai_Oba_correction_eV": 0.834, "nearest_atoms": ["Ca -0.39 0.04 -0.07", "O 1.20 2.97 0.36", "O -0.19 -1.50 -1.83", "O -0.23 1.49 -1.88", "O -1.30 -1.47 1.43", "O -1.29 1.43 1.46", "O 1.16 -3.10 1.04", "O 1.32 -0.07 1.24", "O -2.67 -0.02 -0.53", "O 0.84 -3.10 2.47"], "next_state_found": {"method": "HSE06", "higher_by_eV": {"HSE06": 0.01}, "net_spin_μB": 1, "structure": "One Ca lies between the sites, with 6 O at 2.16 to 2.34 Å. A 4-fold site of Ga is empty, 1.69 Å from the Ca. A 4-fold site of Ga is empty, 1.58 Å from the Ca. The two empty sites are 3.04 Å apart. Of the host's other atoms, these have drawn together: O–O from 2.81 to 1.46 Å and O–O from 2.81 to 1.44 Å. Of the host's other atoms, these have drawn apart: Ga–O from 1.94 to 2.55 Å. Its largest moments, in μB, are -0.92 on O, 0.92 on O and 0.89 on O. With opposed moments it may be a broken-symmetry stand-in, in which case the true spin state and the gaps to other spins may differ."}}, {"method": "HSE06", "charge": 2, "stable_for_fermi_levels_eV": null, "net_spin_μB": 4, "structure": "One Ca lies between the sites, with 6 O at 2.15 to 2.34 Å. A 4-fold site of Ga is empty, 1.65 Å from the Ca. A 4-fold site of Ga is empty, 1.61 Å from the Ca. The two empty sites are 3.04 Å apart. Of the host's other atoms, these have drawn together: O–O from 2.81 to 1.44 Å. Of the host's other atoms, these have drawn apart: Ga–O from 1.94 to 2.55 Å. Its largest moments, in μB, are 0.91 on O, 0.91 on O, 0.89 on O and 0.89 on O.", "energy_eV": {"HSE06": 5756.808}, "of_which_Kumagai_Oba_correction_eV": 0.291}, {"method": "HSE06", "charge": 1, "stable_for_fermi_levels_eV": null, "net_spin_μB": 1, "structure": "One Ga lies between the sites, with 6 O at 1.87 to 2.41 Å. One Ca lies 0.37 Å from a 6-fold site of Ga, with 6 O at 2.14 to 2.44 Å. A 4-fold site of Ga is empty, 1.95 Å from the Ga and 2.94 Å from the Ca. A 4-fold site of Ga is empty, 1.68 Å from the Ga and 6.27 Å from the Ca. The two empty sites are 3.61 Å apart. Those two atoms are 4.64 Å apart. Of the host's other atoms, these have drawn together: O–O from 2.95 to 1.29 Å. Of the host's other atoms, these have drawn apart: Ga–O from 1.94 to 2.89 Å. Its largest moments, in μB, are 0.94 on O, -0.86 on O, 0.55 on O and 0.41 on O. With opposed moments it may be a broken-symmetry stand-in, in which case the true spin state and the gaps to other spins may differ.", "energy_eV": {"HSE06": 5757.393}, "of_which_Kumagai_Oba_correction_eV": 0.021}, {"method": "HSE06", "charge": 0, "stable_for_fermi_levels_eV": [0.5, 1.67], "net_spin_μB": 2, "structure": "One Ca lies 0.32 Å from a 6-fold site of Ga, with 6 O at 2.16 to 2.43 Å. A 4-fold site of Ga is empty, 3.00 Å from the Ca. Of the host's other atoms, these have drawn together: O–O from 2.95 to 1.29 Å. Of the host's other atoms, these have drawn apart: Ga–O from 1.94 to 2.92 Å. Its largest moments, in μB, are 0.87 on O, 0.49 on O and 0.47 on O.", "energy_eV": {"HSE06": 5757.769}, "of_which_Kumagai_Oba_correction_eV": 0, "nearest_atoms": ["Ca 0.09 0.71 1.31", "O -0.46 -1.86 -1.10", "O 0.02 -1.27 -0.06", "O -1.14 0.88 -1.54", "O 1.36 -0.71 -2.74", "O -2.05 0.80 1.08", "O 0.48 2.58 0.31", "O 2.07 0.77 2.37", "O -0.12 -0.88 3.01", "O -0.11 2.43 3.03"], "next_state_found": {"method": "HSE06", "higher_by_eV": {"HSE06": 0.14}, "net_spin_μB": 2, "structure": "One Ca lies 0.32 Å from a 6-fold site of Ga, with 6 O at 2.15 to 2.56 Å. A 4-fold site of Ga is empty, 3.00 Å from the Ca. Of the host's other atoms, these have drawn together: Ga–O from 3.29 to 2.14 Å and O–O from 2.95 to 1.18 Å. Of the host's other atoms, these have drawn apart: Ga–O from 1.94 to 2.95 Å, Ga–O from 1.84 to 2.68 Å and Ga–O from 1.94 to 2.66 Å. Its largest moments, in μB, are 0.99 on O and 0.92 on O."}}, {"method": "HSE06", "charge": -1, "stable_for_fermi_levels_eV": [1.67, 2.46], "net_spin_μB": 1, "structure": "One Ca lies 0.50 Å from a 6-fold site of Ga, with 7 O at 2.16 to 2.83 Å. A 4-fold site of Ga is empty, 2.83 Å from the Ca. Of the host's other atoms, these have drawn together: O–O from 2.95 to 1.29 Å. Of the host's other atoms, these have drawn apart: Ga–O from 1.94 to 2.88 Å. Its largest moments, in μB, are 0.49 on O and 0.47 on O.", "energy_eV": {"HSE06": 5759.437}, "of_which_Kumagai_Oba_correction_eV": 0.26, "nearest_atoms": ["Ca 0.06 -0.72 1.22", "O -0.45 1.91 -1.03", "O 0.05 1.32 0.00", "O -1.11 -0.90 -1.35", "O 1.40 0.71 -2.65", "O -2.09 -0.80 1.38", "O 0.54 -2.64 0.36", "O 2.04 -0.76 2.41", "O -0.11 0.87 3.06", "O -0.10 -2.43 3.08"], "next_state_found": {"method": "HSE06", "higher_by_eV": {"HSE06": 0.11}, "net_spin_μB": 1, "structure": "One O lies between the sites, with 1 O at 1.33 Å and 1 Ca at 2.40 Å. One Ca lies 0.67 Å from a 4-fold site of Ga, with 5 O at 2.15 to 2.87 Å. A 3-fold site of O is empty, 1.82 Å from the O and 1.32 Å from the Ca. A 4-fold site of Ga is empty, 1.09 Å from the O and 2.37 Å from the Ca. The two empty sites are 1.84 Å apart. Those two atoms are 2.40 Å apart. Its largest moments, in μB, are 0.64 on O and 0.22 on O."}}, {"method": "HSE06", "charge": -2, "stable_for_fermi_levels_eV": null, "net_spin_μB": 0, "structure": "One O lies between the sites, with 1 O at 1.45 Å, 1 Ga at 1.99 Å and 1 Ca at 2.26 Å. One Ca lies 0.71 Å from a 6-fold site of Ga, with 7 O at 2.18 to 2.78 Å. A 4-fold site of Ga is empty, 1.40 Å from the O and 2.61 Å from the Ca. A 3-fold site of O is empty, 1.02 Å from the O and 1.44 Å from the Ca. The two empty sites are 1.83 Å apart. Those two atoms are 2.26 Å apart.", "energy_eV": {"HSE06": 5761.936}, "of_which_Kumagai_Oba_correction_eV": 0.806}, {"method": "HSE06", "charge": -3, "stable_for_fermi_levels_eV": [2.46, 2.55], "net_spin_μB": 1, "structure": "One Ga lies between the sites, with 6 O at 1.87 to 2.18 Å. One Ga lies between the sites, with 6 O at 1.90 to 2.09 Å. One Ca lies on a 6-fold site of Ga, with 6 O at 2.17 to 2.35 Å. A 4-fold site of Ga is empty, 2.01 Å from the Ga, 1.97 Å from the Ga and 3.07 Å from the Ca. A 4-fold site of Ga is empty, 1.62 Å from the Ga, 4.61 Å from the Ga and 6.46 Å from the Ca. A 4-fold site of Ga is empty, 4.66 Å from the Ga, 1.63 Å from the Ga and 5.27 Å from the Ca. Its largest moments, in μB, are 0.92 on O.", "energy_eV": {"HSE06": 5764.353}, "of_which_Kumagai_Oba_correction_eV": 1.58, "nearest_atoms": ["Ga 0.93 0.01 -1.66", "Ga 0.19 -0.01 1.49", "Ca -3.61 0.00 0.15", "O 0.50 -1.38 -0.04", "O 0.50 1.38 -0.04", "O 2.64 -0.01 -0.91", "O -0.18 1.47 2.67", "O -0.17 -1.49 2.68", "O 1.13 1.49 -2.87", "O 1.12 -1.49 -2.87", "O -0.92 0.01 -2.17", "O -1.70 -0.01 1.25", "O 2.15 0.00 1.62", "O 1.36 -0.03 4.85", "O 3.64 -0.01 -4.07", "O -3.34 -1.81 -1.02", "O -3.36 1.82 -1.03", "O -5.83 0.00 -0.10", "O -3.92 -1.69 1.74", "O -3.94 1.69 1.76"], "next_state_found": {"method": "HSE06", "higher_by_eV": {"HSE06": 0.18}, "net_spin_μB": 1, "structure": "One Ga lies between the sites, with 6 O at 1.90 to 2.00 Å. One Ca lies 0.33 Å from a 6-fold site of Ga, with 6 O at 2.17 to 2.40 Å. A 4-fold site of Ga is empty, 1.90 Å from the Ga and 3.00 Å from the Ca. A 4-fold site of Ga is empty, 1.70 Å from the Ga and 5.25 Å from the Ca. The two empty sites are 3.61 Å apart. Those two atoms are 3.95 Å apart. Its largest moments, in μB, are 0.92 on O."}}, {"method": "HSE06", "charge": -4, "stable_for_fermi_levels_eV": [2.55, 4.18], "net_spin_μB": 0, "structure": "One Ga lies between the sites, with 6 O at 1.87 to 2.17 Å. One Ga lies between the sites, with 6 O at 1.91 to 2.12 Å. One Ca lies on a 6-fold site of Ga, with 6 O at 2.17 to 2.36 Å. A 4-fold site of Ga is empty, 2.00 Å from the Ga, 2.00 Å from the Ga and 3.07 Å from the Ca. A 4-fold site of Ga is empty, 1.63 Å from the Ga, 4.63 Å from the Ga and 6.45 Å from the Ca. A 4-fold site of Ga is empty, 4.65 Å from the Ga, 1.61 Å from the Ga and 5.27 Å from the Ca.", "energy_eV": {"HSE06": 5766.9}, "of_which_Kumagai_Oba_correction_eV": 2.58, "nearest_atoms": ["Ga 0.93 0.01 -1.66", "Ga 0.19 -0.01 1.52", "Ca -3.60 0.00 0.13", "O 0.50 -1.37 -0.04", "O 0.50 1.38 -0.05", "O 2.64 0.00 -0.91", "O 1.12 -1.47 -2.86", "O -0.20 1.50 2.63", "O 1.13 1.50 -2.88", "O -0.19 -1.53 2.64", "O -0.92 0.01 -2.18", "O 2.15 0.00 1.61", "O -1.70 -0.01 1.24", "O 1.39 -0.03 4.85", "O 3.64 0.00 -4.08", "O -3.35 -1.81 -1.04", "O -3.37 1.82 -1.04", "O -5.82 0.00 -0.11", "O -3.92 -1.69 1.73", "O -3.94 1.69 1.75"], "next_state_found": {"method": "HSE06", "higher_by_eV": {"HSE06": 0.36}, "net_spin_μB": 0, "structure": "One Ga lies between the sites, with 6 O at 1.92 to 2.02 Å. One Ca lies on a 6-fold site of Ga, with 6 O at 2.16 to 2.38 Å. A 4-fold site of Ga is empty, 1.80 Å from the Ga and 3.03 Å from the Ca. A 4-fold site of Ga is empty, 1.82 Å from the Ga and 6.42 Å from the Ca. The two empty sites are 3.62 Å apart. Those two atoms are 4.67 Å apart."}}], "search": {"charges_tried": [-6, -5, -4, -3, -2, -1, 0, 1, 2, 3, 4], "r2SCAN_relaxations_in_the_small_cell": 824, "r2SCAN_relaxations_in_the_main_cell": 83, "HSE06_relaxations": 59}, "host_crystal": {"lattice": "relaxed in r²SCAN", "primitive_cell_Å": ["0.0000 3.0389 0.0000", "-1.3883 0.0000 5.6397", "6.1273 -1.5195 0.0024"], "atoms_Å": ["Ga 0.7000 0.0000 1.6630", "Ga 4.0390 1.5195 3.9792", "Ga 3.9246 0.0000 1.0480", "Ga 0.8144 1.5195 4.5941", "O 1.1667 0.0000 3.4363", "O 3.5723 1.5195 2.2059", "O 2.0360 0.0000 0.3591", "O 2.7030 1.5195 5.2830", "O 5.0319 0.0000 4.2674", "O -0.2929 1.5195 1.3748"], "static_permittivity_in_r2SCAN_xx_yy_zz": [10.2, 10.4, 12.2], "supercells": {"small": {"atoms": 80, "nearest_image_Å": 9.5}, "main": {"atoms": 170, "nearest_image_Å": 12.6, "matrix": [[-2, -2, -1], [-4, 1, 0], [1, -1, -2]], "k_point": [0.23, -0.188, -0.083]}, "large": {"atoms": 340, "nearest_image_Å": 16.3}}}, "notes_on_the_results": {"notes_with_values_in_HSE06_unless_they_name_another_method": ["Ca_Ga–v_Ga(+3) is metastable: in r²SCAN the same atoms are 1.39 eV lower as another defect, which isn't counted and wasn't itself searched. There: One O lies 0.75 Å from a 4-fold site of Ga, with 1 O at 1.26 Å and 1 Ca at 2.38 Å. One Ca lies between the sites, with 7 O at 2.17 to 2.86 Å. A 4-fold site of Ga is empty, 3.49 Å from the O and 1.31 Å from the Ca. A 3-fold site of O is empty, 1.97 Å from the O and 1.43 Å from the Ca. The two empty sites are 1.84 Å apart. Those two atoms are 2.38 Å apart. Its largest moments, in μB, are -0.83 on O, 0.82 on O, 0.81 on O, 0.77 on O, -0.51 on O and -0.42 on O. With opposed moments it may be a broken-symmetry stand-in, in which case the true spin state and the gaps to other spins may differ.", "Ca_Ga–v_Ga(+3) has another spin within 0.1 eV, so its spin is undecided.", "Ca_Ga–v_Ga(+3) has more bonds between the host's anions than at -4, so its further holes may be held by the rearranged host as much as by the defect.", "Ca_Ga–v_Ga(0) is metastable: in HSE06 the same atoms are 0.63 eV lower as another defect, which isn't counted and wasn't itself searched. There: One O lies 0.99 Å from a 4-fold site of Ga, with 2 O at 1.40 to 1.44 Å and 1 Ca at 2.54 Å. One Ca lies 0.95 Å from a 4-fold site of Ga, with 8 O at 2.15 to 2.86 Å. A 3-fold site of O is empty, 1.94 Å from the O and 1.33 Å from the Ca. Those two atoms are 2.54 Å apart.", "Ca_Ga–v_Ga(-3) fits a point charge poorly, so its correction may be off by 0.2 eV, by a rough estimate.", "Ca_Ga–v_Ga(-4) has a charge correction of 2.6 eV, so its energy is less sure.", "Ca_Ga–v_Ga(-4) fits a point charge poorly, so its correction may be off by 0.2 eV, by a rough estimate.", "In r²SCAN, at some Fermi levels, the atoms of Ca_Ga–v_Ga are lower as another defect of charge +2, which isn't counted. There: One O lies 0.39 Å from a 4-fold site of Ga, with 2 O at 1.31 to 1.38 Å and 1 Ca at 2.72 Å. One Ca lies 0.61 Å from a 4-fold site of Ga, with 5 O at 2.16 to 2.86 Å. A 3-fold site of O is empty, 1.99 Å from the O and 1.29 Å from the Ca. Those two atoms are 2.72 Å apart. Of the host's other atoms, these have drawn apart: Ga–O from 1.94 to 2.70 Å.", "Ca_Ga–v_Ga(+1) has a state in which atoms of the host have joined or left their sites to take the further holes, which isn't counted. It would lie under the less positive charges for a Fermi level below 1.82 eV.", "Ca_Ga–v_Ga(+2) has a state in which atoms of the host have joined or left their sites to take the further holes, which isn't counted. It would lie under the less positive charges for a Fermi level below 1.50 eV.", "Ca_Ga–v_Ga(+3) has a state in which atoms of the host have joined or left their sites to take the further holes, which isn't counted. It would lie under the less positive charges for a Fermi level below 0.83 eV. The state that is given lies 1.00 eV above it.", "Ca_Ga–v_Ga(+4) has a state in which atoms of the host have joined or left their sites to take the further holes, which isn't counted. It would lie under the less positive charges for a Fermi level below 0.56 eV.", "v_Ga(+2) is metastable: in r²SCAN the same atoms are 1.02 eV lower as another defect, which isn't counted and wasn't itself searched. There: One O lies 0.50 Å from a 4-fold site of Ga, with 2 O at 1.31 to 1.42 Å. A 3-fold site of O is empty, 1.91 Å from the O. Of the host's other atoms, these have drawn together: Ga–O from 3.29 to 2.23 Å. Its largest moments, in μB, are 0.39 on O, 0.32 on O, 0.11 on O and 0.10 on O.", "v_Ga(+2) has another spin within 0.1 eV, so its spin is undecided.", "v_Ga(+2) has more bonds between the host's anions than at -3, so its further holes may be held by the rearranged host as much as by the defect.", "v_Ga(+1) is metastable: in r²SCAN the same atoms are 0.23 eV lower as another defect, which isn't counted and wasn't itself searched. There: One O lies 0.60 Å from a 4-fold site of Ga, with 1 O at 1.26 Å. A 3-fold site of O is empty, 1.71 Å from the O. Its largest moments, in μB, are 1.00 on O, 0.52 on O and 0.28 on O.", "v_Ga(+1) has more bonds between the host's anions than at -3, so its further holes may be held by the rearranged host as much as by the defect.", "v_Ga(-2) has more of the host's atoms off their sites than at -3, so its further carriers may be held by the rearranged host as much as by the defect.", "In r²SCAN, at some Fermi levels, the atoms of v_Ga are lower as another defect of charge +2, which isn't counted. There: One O lies 0.50 Å from a 4-fold site of Ga, with 2 O at 1.31 to 1.42 Å. A 3-fold site of O is empty, 1.91 Å from the O. Of the host's other atoms, these have drawn together: Ga–O from 3.29 to 2.23 Å. Its largest moments, in μB, are 0.39 on O, 0.32 on O, 0.11 on O and 0.10 on O.", "v_Ga(+2) has a state in which atoms of the host have joined or left their sites to take the further holes, which isn't counted. It would lie under the less positive charges for a Fermi level below 1.06 eV. The state that is given lies 0.71 eV above it.", "In HSE06 the host traps a hole by itself, 0.24 eV from the band's edge, so a further one that a defect holds no more than 0.05 eV deeper isn't counted."]}, "run_times": ["search of many r²SCAN relaxations, four at a time, in the small cell, 15 runs (79 to 80 atoms): 676 to 4,149 s each on 16 vCPUs (AMD EPYC, Intel Xeon).", "r²SCAN relaxation, in the main cell, 84 runs: 52 to 2,487 s each on 8 vCPUs (AMD EPYC, Intel Xeon).", "HSE06 band edges, in the primitive cell (10 atoms): 16 s on 32 vCPUs (AMD EPYC).", "r²SCAN band edges, in the primitive cell, 2 runs (10 atoms): 4 to 44 s each on 32 vCPUs (AMD EPYC).", "HSE06 relaxation, in the main cell, 60 runs: 7 to 29 s each on one H100.", "r²SCAN relaxation, in the large cell: 58 s on 32 vCPUs (AMD EPYC).", "r²SCAN relaxation, in the large cell, 6 runs: 7 to 14 s each on one H100.", "PBE0 relaxation, in the main cell, 7 runs: 6 to 12 s each on one H100.", "PBE0 band edges, in the primitive cell (10 atoms): 13 s on 32 vCPUs (AMD EPYC)."]}